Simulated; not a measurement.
{"formula": "Cs2Sn2ICl5", "space_group": "Amm2", "property": "effective masses", "method": {"name": "r²SCAN+rVV10 without spin–orbit coupling or phonons, as the bare bands' conductivity masses, averaged over each edge's carriers at 300 K", "program": "The DFT code and BoltzTraP2 26.3.1", "known_error": "In our tests against HSE06 with spin–orbit coupling, r²SCAN's mean masses were 8% off for the electrons of 12 semiconductors and 13% off for the holes of nine, which were mostly too light."}, "notes": ["A carrier's mass is the harmonic mean over directions.", "The distance to the next band is the least at one k-point, among the states within 0.1 eV of the edge.", "Spin–orbit coupling on its heavy atoms can change the masses markedly.", "Coordinates of k are in the reciprocal axes of the conventional cell.", "The remaining notes are on the crystal's structure and ground state.", "The gap of a halide in r²SCAN+rVV10 is typically 25 to 35% too narrow, by our tests.", "With spin–orbit coupling a gap in r²SCAN+rVV10 is usually too narrow, so it needn't be nearer the real one than the gap without."], "caution": "The crystal's structure or ground state is in some doubt; see the notes after the results.", "structure": {"cell": {"a": 5.549, "b": 11.735, "c": 11.133}, "sites": [["Cs", "2a", 0, 0, 0], ["Cs", "2a", 0, 0, 0.4667], ["Sn", "4e", 0.5, 0.2343, 0.2276], ["I", "2b", 0.5, 0, 0.7562], ["Cl", "2b", 0.5, 0, 0.1979], ["Cl", "4d", 0, 0.2215, 0.2301], ["Cl", "4e", 0.5, 0.2054, 0.4564]], "relaxed_in": "r²SCAN+rVV10", "starting_structure": "a calculated one, made by putting other elements into a structure from the Materials Project or the Crystallography Open Database and relaxing it with the learned potential PET-OMat"}, "values": {"electron_mass_mₑ": 0.26, "electron_masses_by_direction_mₑ": {"along b": 0.098, "along a": 1.6, "along c": 1.6}, "electron_density_of_states_mass_mₑ": 0.62, "effective_density_of_conduction_states_at_300_K_per_cm3": 1.2e+19, "conduction_bottom_at": "zone-boundary point k = (0.5, 0, 0)", "distance_to_the_next_conduction_band_eV": 0.12, "hole_mass_mₑ": 0.18, "hole_masses_by_direction_mₑ": {"along b": 0.12, "along a": 0.19, "along c": 0.35}, "hole_density_of_states_mass_mₑ": 0.19, "effective_density_of_valence_states_at_300_K_per_cm3": 2.1e+18, "valence_top_at": "zone-boundary point k = (0.5, 0, 0)", "distance_to_the_next_valence_band_eV": 1.7}, "ground_state": {"method": "r²SCAN+rVV10", "program": "dft", "energy_above_hull_meV_per_atom": 31, "magnetic_order": "none"}, "notes_on_the_results": {"notes": ["The remaining notes are on the crystal's structure and ground state.", "The crystal's relaxation moved far from the starting structure."]}, "run_times": {"this_property": ["r²SCAN+rVV10 single point with band energies (10 atoms, 24 k-points, bands at 34 k-points): 12 s on 4 vCPUs (AMD EPYC).", "r²SCAN+rVV10 single point with band energies, 5 runs (10 atoms, 24 k-points): from 7 s (bands at 144 k-points) to 36 s (bands at 320 k-points) on 16 vCPUs, summing to 86 s.", "BoltzTraP2, band interpolation and Boltzmann transport (10 atoms, 3 bands, 652 irreducible k-points): 12 s on 4 vCPUs (AMD EPYC).", "Together these used 25 vCPU-minutes."]}}